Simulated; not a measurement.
{"formula": "Ca2Rh4InSb3", "space_group": "P-4m2", "property": "plasma frequency and Fermi velocity", "method": {"name": "r²SCAN", "program": "The DFT code and BoltzTraP2 26.3.1", "known_error": "In our tests on 28 metals, its plasma frequencies missed the measured ones by 13% in the median and were mostly too high, most of all in the magnets Fe and FeSn, at 1.7 and 2.6 times the measured."}, "notes": ["BoltzTraP2 interpolated the bands from 1632 irreducible k-points. The sums over the Fermi surface are at 300 K, without spin–orbit coupling. The plasma frequency is Drude's, unscreened. All electrons are taken to have one mean free path λ, which isn't calculated. Correlations that make electrons heavier are left out."], "structure": {"cell": {"a": 4.366, "c": 11.025}, "sites": [["Ca", "2g", 0, 0.5, 0.2489], ["Rh", "1a", 0, 0, 0], ["Rh", "1b", 0.5, 0.5, 0], ["Rh", "2g", 0, 0.5, 0.6375], ["In", "1c", 0.5, 0.5, 0.5], ["Sb", "1d", 0, 0, 0.5], ["Sb", "2g", 0, 0.5, 0.868]], "relaxed_in": "r²SCAN", "starting_structure": "a calculated one from the Alexandria database"}, "values": {"plasma_frequency_eV": 3.54, "rms_fermi_velocity_1e5_m_per_s": 4.36, "resistivity_times_mean_free_path_1e-16_ohm_m2": 18.1, "lowest_plasma_frequency_eV": 2.98, "highest_plasma_frequency_eV": 3.78, "resistivity_times_mean_free_path_along_best_axis_1e-16_ohm_m2": 15.6, "resistivity_times_mean_free_path_along_worst_axis_1e-16_ohm_m2": 27.0}, "ground_state": {"method": "r²SCAN", "program": "dft", "energy_above_hull_meV_per_atom": 46, "magnetic_order": "none"}, "notes_on_the_results": {"notes": ["The plasma frequency is 3.78 eV in the ab plane and 2.98 along c, with a root mean square of 3.54. On their own k-mesh, these sums have 0.53 states per eV and atom at the Fermi level.", "The resistivity times λ is 15.6 × 10⁻¹⁶ Ω m² in the ab plane and 27.0 along c, with a harmonic mean of 18.1."]}, "run_times": {"this_property": ["r²SCAN single point with band energies (10 atoms, 256 k-points, bands at 50 k-points): 34 s on 4 vCPUs (AMD EPYC).", "r²SCAN single point with band energies, 9 runs (10 atoms, 256 k-points): from 14 s (bands at 105 k-points) to 48 s (bands at 816 k-points) on 16 vCPUs, summing to 5.1 min.", "BoltzTraP2, band interpolation and Boltzmann transport, 5 runs (10 atoms, 9 bands): from 4 s (50 irreducible k-points) to 30 s (1,632 irreducible k-points) on 4 vCPUs (AMD EPYC), summing to 55 s.", "Together these used 88 vCPU-minutes."]}}